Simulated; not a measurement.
{"material": "OsO₂ on β-Ga₂O₃(001)", "family": "contacts to zinc oxide and gallium oxide", "design": {"semiconductor": "beta-Ga2O3", "face": "(001)", "contact": "OsO2"}, "name": "OsO₂ on β-Ga₂O₃(001)", "semiconductor": "beta-Ga2O3", "semiconductor_face": "(001)", "contact": "OsO2", "contact_structure": "relaxed from COD 9007542", "contact_space_group": "P4_2/mnm", "spin": "none, so any magnetic order is left out", "terminating_element": null, "segregated_element": null, "method": "Periodic cells of alternating semiconductor and contact, each with two interfaces and its own orientation of the contact, which takes the strain. The learned potential PET-MAD chose each cell's endings and arrangement. The DFT code then relaxed all but the semiconductor's middle in r²SCAN (PAW, 480 eV). A barrier joins r²SCAN's Fermi level to the bulk's HSE06 band edges through the electrostatic potential in that middle. It and the interface energy are means of the cell's two interfaces. The interface energy is against the bulk semiconductor and the strained contact, whose strain energy is the learned potential's, at the chemical potentials given, which are in the middle of any range that is left free, and against the pure element for any added atoms. That with no reservoir has each cell at the potentials that favour it least, of those that the two crystals allow. A relaxation has settled once its forces are under 0.12 eV/Å and the next step promises under 0.03 eV, or once they are under 0.35 eV/Å and two steps have gained under 0.03 eV.", "check_against_measurements": {"summary": "This method failed its comparison with measurements on such contacts. Against published electron barriers of 28 contacts on ZnO and β-Ga₂O₃, it was 0.57 eV off (root mean square), and 0.28 eV too low on average. The difference between two contacts was 0.75 eV off, which is worse than the 0.25 eV of predicting none, as it makes barriers vary with the metal far more than measured ones do. Compounds and interface energies are unchecked. That comparison came before the search was made to favour stoichiometric faces, and a rerun of most of its cases was still worse than predicting none. The calculated gaps of ZnO and β-Ga₂O₃ are only 2.50 and 4.19 eV, against a measured 3.35 (as quoted in Allen's thesis, University of Canterbury, 2008) and 4.88 (as quoted by Mock et al., Physical Review B 96, 245205, 2017), so hole barriers are probably too low. So these values are this method's, and aren't known to be a real contact's.", "properties": {}}, "notes": ["with one cell, the barrier is that of the arrangement found, and another search could give a different one", "every interface is clean and at 0 K; the search lets the outer 3 to 4 Å of each crystal mix, which for a reactive metal can take up most or all of the contact, as that may be only 11 Å thick", "the search is short and can miss the lowest arrangement, and the barriers have no image lowering or band bending", "the k-mesh is shifted to leave out the zone's centre, so states at a band's very edge aren't sampled; a negative barrier means that the Fermi level lies in the band, and its size is rough"], "caution": "Some of these results are doubtful; see the notes after them.", "electron_barrier_eV": 1.49, "hole_barrier_eV": 2.7, "hse06_band_gap_eV": 4.19, "interface_energy_J_per_m2": 1.44, "interface_energy_with_no_reservoir_J_per_m2": 1.89, "values_are": "means over the cells", "cells_without_a_result": 0, "barrier_standard_error_eV": 0.88, "barrier_standard_error_is": "from the difference between a cell's two interfaces", "chemical_potentials_against_the_elements_eV": {"Ga": -4.04, "O": -0.79, "Os": -1.57}, "cells": [{"contact_face": "(100)", "contact_strains_percent": [2.0, -4.0], "area_angstrom2": 55.9, "formula": "Ga52O126Os22", "electron_barrier_eV": 1.49, "hole_barrier_eV": 2.7, "interface_energy_J_per_m2": 1.44, "rough_electron_barriers_at_the_semiconductors_upper_and_lower_faces_from_the_field_in_its_middle_eV": [2.37, 0.61], "k_mesh": [4, 4, 1], "largest_force_eV_per_angstrom": 0.258, "relaxation_settled": true, "thickest_mixed_layer_angstrom": 0.0, "contact_atoms": 68, "contact_atoms_over_3.6_angstrom_from_the_semiconductors": 40, "structure_from_the_learned_potential": {"lattice_angstrom": [[4.557, 6.128, 0.0], [-4.557, 6.128, 0.0], [1.106, -0.657, 39.186]], "species": ["O", "O", "O", "O", "O", "O", "O", "O", "Os", "Os", "Os", "Os", "O", "O", "O", "O", "O", "O", "O", "O", "Ga", "Ga", "Ga", "Ga", "O", "O", "O", "O", "O", "O", "Ga", "Ga", "Ga", "O", "O", "O", "Ga", "Ga", "Ga", "O", "O", "O", "O", "O", "O", "Ga", "Ga", "Ga", "O", "O", "O", "Ga", "Ga", "Ga", "O", "O", "O", "O", "O", "O", "Ga", "Ga", "Ga", "O", "O", "O", "Ga", "Ga", "Ga", "O", "O", "O", "O", "O", "O", "Ga", "Ga", "Ga", "O", "O", "O", "Ga", "Ga", "Ga", "O", "O", "O", "O", "O", "O", "Ga", "Ga", "Ga", "O", "O", "O", "Ga", "Ga", "Ga", "O", "O", "O", "O", "O", "O", "Ga", "Ga", "Ga", "O", "O", "O", "Ga", "Ga", "Ga", "O", "O", "O", "O", "O", "O", "Ga", "Ga", "Ga", "O", "O", "O", "Ga", "Ga", "Ga", "O", "O", "O", "O", "O", "O", "Ga", "Ga", "O", "Ga", "O", "Ga", "Ga", "O", "O", "O", "O", "O", "Ga", "O", "O", "Os", "Os", "O", "O", "O", "O", "O", "O", "O", "O", "Os", "Os", "Os", "Os", "O", "O", "O", "O", "O", "O", "O", "O", "Os", "Os", "Os", "Os", "O", "O", "O", "O", "O", "O", "O", "O", "Os", "Os", "Os", "Os", "O", "O", "O", "O", "O", "O", "O", "O", "Os", "Os", "Os", "Os"], "cartesian_positions_angstrom": [[-0.541, 8.722, -16.427], [-0.67, 5.638, -16.424], [3.983, 5.693, -16.442], [-0.672, 2.67, -16.354], [1.767, 4.138, -16.026], [1.673, 7.133, -15.905], [-2.934, 4.15, -15.876], [-2.97, 7.325, -15.884], [0.738, 5.527, -15.05], [-3.814, 5.731, -15.007], [0.789, 8.658, -14.967], [0.74, 2.792, -14.937], [-0.064, 7.05, -14.291], [-0.163, 10.262, -14.272], [-0.185, 1.218, -14.071], [-0.234, 4.272, -13.856], [-2.404, 8.774, -13.76], [-2.606, 5.718, -13.621], [1.92, 8.625, -13.477], [2.09, 5.614, -13.509], [2.993, 4.031, -12.897], [2.883, 7.185, -12.823], [0.096, 4.863, -12.072], [-3.024, 4.916, -12.059], [-0.076, 10.161, -11.724], [-1.486, 3.98, -11.569], [1.612, 3.974, -11.562], [3.055, 6.611, -11.014], [0.017, 6.21, -10.803], [-3.041, 6.163, -10.687], [-0.047, 9.42, -10.035], [1.568, 3.239, -9.912], [-1.517, 3.226, -9.898], [-1.496, 8.358, -9.877], [1.47, 8.455, -9.866], [0.034, 2.305, -9.787], [1.536, 6.547, -9.652], [-0.016, 0.411, -9.618], [-1.504, 6.479, -9.553], [-0.071, 10.834, -8.853], [1.553, 4.718, -8.816], [-1.507, 4.661, -8.749], [3.028, 6.768, -8.21], [0.004, 6.727, -8.155], [-3.038, 6.722, -8.118], [3.033, 4.878, -7.411], [-3.036, 4.885, -7.373], [0.007, 4.885, -7.37], [-1.529, 9.066, -7.154], [1.513, 9.077, -7.142], [0.006, 2.948, -7.109], [-0.006, 8.063, -6.826], [3.036, 8.068, -6.82], [-3.039, 8.051, -6.799], [-1.516, 5.248, -6.241], [-0.012, 11.356, -6.266], [1.53, 5.246, -6.256], [3.037, 7.612, -5.05], [-0.001, 7.623, -5.049], [-3.039, 7.606, -5.031], [-1.519, 4.751, -4.484], [0.0, 10.878, -4.484], [1.519, 4.751, -4.484], [-1.519, 9.885, -4.196], [0.0, 3.757, -4.196], [1.519, 9.885, -4.196], [-1.519, 7.976, -3.866], [0.0, 1.848, -3.866], [1.519, 7.976, -3.866], [-1.519, 6.085, -3.178], [0.0, 12.213, -3.178], [1.519, 6.085, -3.178], [3.038, 8.141, -2.462], [0.0, 8.141, -2.462], [-3.038, 8.141, -2.462], [3.038, 6.251, -1.775], [0.0, 6.251, -1.775], [-3.038, 6.251, -1.775], [3.038, 4.341, -1.445], [0.0, 4.341, -1.445], [-3.038, 4.341, -1.445], [-1.519, 3.348, -1.156], [0.0, 9.476, -1.156], [1.519, 3.348, -1.156], [-1.519, 6.604, -0.616], [0.0, 0.476, -0.616], [1.519, 6.604, -0.616], [-1.519, 2.88, 0.616], [0.0, 9.008, 0.616], [1.519, 2.88, 0.616], [-1.519, 6.136, 1.156], [0.0, 0.008, 1.156], [1.519, 6.136, 1.156], [3.038, 5.143, 1.445], [0.0, 5.143, 1.445], [-3.038, 5.143, 1.445], [-1.519, 9.361, 1.775], [0.0, 3.233, 1.775], [1.519, 9.361, 1.775], [-1.519, 7.471, 2.462], [0.0, 1.343, 2.462], [1.519, 7.471, 2.462], [-1.519, 3.399, 3.178], [0.0, 9.527, 3.178], [1.519, 3.399, 3.178], [3.038, 7.636, 3.866], [0.0, 7.636, 3.866], [-3.038, 7.636, 3.866], [3.038, 5.727, 4.196], [0.0, 5.727, 4.196], [-3.038, 5.727, 4.196], [-1.519, 4.734, 4.484], [0.0, 10.861, 4.484], [1.519, 4.734, 4.484], [-1.533, 7.978, 5.03], [0.013, 1.83, 5.035], [1.521, 8.02, 5.018], [-1.531, 4.302, 6.275], [0.002, 10.468, 6.276], [1.529, 4.223, 6.215], [1.502, 7.508, 6.779], [0.016, 1.348, 6.811], [-1.538, 7.535, 6.818], [-0.026, 6.503, 7.015], [3.026, 6.536, 7.096], [-3.02, 6.524, 7.32], [-3.034, 4.562, 7.424], [0.063, 4.59, 7.373], [2.968, 4.624, 7.439], [-0.069, 2.76, 7.97], [-1.509, 8.917, 8.031], [1.409, 8.816, 8.108], [1.454, 4.994, 8.728], [-0.106, 10.906, 8.883], [-1.661, 4.604, 9.0], [-0.094, 8.98, 9.267], [-0.953, 2.862, 9.576], [-0.369, 7.138, 9.667], [1.303, 6.339, 9.902], [2.958, 7.239, 9.951], [-1.761, 6.023, 10.126], [4.153, 5.861, 10.331], [-3.375, 6.742, 10.668], [0.151, 3.286, 10.957], [0.651, 9.403, 11.069], [3.297, 4.895, 11.672], [1.098, 6.492, 11.731], [1.202, 2.139, 11.799], [-1.382, 5.403, 11.863], [-1.403, 8.131, 12.085], [-0.334, 9.696, 12.623], [-0.324, 6.465, 12.859], [0.703, 1.92, 13.564], [0.657, 10.842, 13.629], [0.496, 8.117, 13.693], [0.528, 5.226, 13.852], [-1.747, 9.673, 14.164], [-1.771, 6.542, 14.241], [2.759, 6.582, 14.352], [-1.744, 3.449, 14.38], [-2.702, 8.103, 14.996], [-2.708, 4.974, 15.025], [1.934, 8.085, 15.061], [1.89, 5.043, 15.068], [-3.586, 6.571, 15.9], [0.984, 3.478, 15.947], [0.99, 9.571, 16.001], [1.012, 6.593, 16.022], [-1.326, 5.036, 16.467], [-1.337, 8.093, 16.44], [3.286, 5.012, 16.46], [-1.271, 1.96, 16.49], [-0.414, 6.572, 17.347], [-0.401, 9.6, 17.356], [4.176, 6.551, 17.336], [-0.405, 3.504, 17.348], [0.505, 11.146, 18.217], [0.487, 1.968, 18.231], [0.481, 5.036, 18.242], [0.493, 8.078, 18.254], [-1.798, 6.577, 18.718], [-1.79, 9.626, 18.726], [2.795, 6.533, 18.723], [-1.784, 3.491, 18.738], [-2.674, 5.038, 19.605], [-2.69, 8.1, 19.615], [1.875, 5.023, 19.626], [1.888, 8.062, 19.608], [-3.574, 6.575, 20.505], [0.956, 3.496, 20.514], [0.979, 6.543, 20.529], [1.032, 9.615, 20.467], [-1.325, 5.05, 21.017], [-1.276, 8.086, 20.962], [3.307, 5.02, 20.979], [-1.317, 1.946, 21.004], [-0.424, 6.575, 21.909], [-0.331, 9.603, 21.828], [4.16, 6.562, 21.889], [-0.46, 3.491, 21.883]]}, "structure_relaxed_in_r2scan": {"lattice_angstrom": [[4.557, 6.128, 0.0], [-4.557, 6.128, 0.0], [1.221, -0.79, 39.14]], "species": ["O", "O", "O", "O", "O", "O", "O", "O", "Os", "Os", "Os", "Os", "O", "O", "O", "O", "O", "O", "O", "O", "Ga", "Ga", "Ga", "Ga", "O", "O", "O", "O", "O", "O", "Ga", "Ga", "Ga", "O", "O", "O", "Ga", "Ga", "Ga", "O", "O", "O", "O", "O", "O", "Ga", "Ga", "Ga", "O", "O", "O", "Ga", "Ga", "Ga", "O", "O", "O", "O", "O", "O", "Ga", "Ga", "Ga", "O", "O", "O", "Ga", "Ga", "Ga", "O", "O", "O", "O", "O", "O", "Ga", "Ga", "Ga", "O", "O", "O", "Ga", "Ga", "Ga", "O", "O", "O", "O", "O", "O", "Ga", "Ga", "Ga", "O", "O", "O", "Ga", "Ga", "Ga", "O", "O", "O", "O", "O", "O", "Ga", "Ga", "Ga", "O", "O", "O", "Ga", "Ga", "Ga", "O", "O", "O", "O", "O", "O", "Ga", "Ga", "Ga", "O", "O", "O", "Ga", "Ga", "Ga", "O", "O", "O", "O", "O", "O", "Ga", "Ga", "O", "Ga", "O", "Ga", "Ga", "O", "O", "O", "O", "O", "Ga", "O", "O", "Os", "Os", "O", "O", "O", "O", "O", "O", "O", "O", "Os", "Os", "Os", "Os", "O", "O", "O", "O", "O", "O", "O", "O", "Os", "Os", "Os", "Os", "O", "O", "O", "O", "O", "O", "O", "O", "Os", "Os", "Os", "Os", "O", "O", "O", "O", "O", "O", "O", "O", "Os", "Os", "Os", "Os"], "cartesian_positions_angstrom": [[-0.688, 8.836, -16.421], [-0.802, 5.694, -16.439], [3.864, 5.857, -16.434], [-0.639, 2.78, -16.214], [1.678, 4.293, -15.946], [1.54, 7.288, -15.899], [-3.068, 4.217, -15.882], [-3.027, 7.377, -15.849], [0.605, 5.638, -15.044], [-3.907, 5.821, -15.013], [0.664, 8.766, -14.983], [0.699, 2.844, -14.887], [-0.167, 7.174, -14.342], [-0.288, 10.371, -14.273], [-0.242, 1.271, -14.034], [-0.273, 4.343, -13.859], [-2.447, 8.86, -13.719], [-2.694, 5.745, -13.622], [1.841, 8.738, -13.475], [1.933, 5.716, -13.413], [2.962, 4.136, -12.88], [2.802, 7.289, -12.825], [0.147, 4.919, -12.086], [-2.994, 4.859, -12.089], [-0.086, 10.197, -11.716], [-1.43, 3.998, -11.559], [1.626, 4.002, -11.521], [3.037, 6.639, -11.007], [0.025, 6.233, -10.777], [-3.026, 6.122, -10.687], [-0.052, 9.436, -10.048], [1.573, 3.243, -9.894], [-1.499, 3.232, -9.904], [-1.492, 8.363, -9.862], [1.472, 8.486, -9.858], [0.047, 2.302, -9.769], [1.54, 6.574, -9.644], [-0.014, 0.408, -9.668], [-1.503, 6.482, -9.566], [-0.079, 10.85, -8.849], [1.554, 4.73, -8.799], [-1.496, 4.666, -8.741], [3.025, 6.771, -8.201], [0.008, 6.735, -8.143], [-3.03, 6.722, -8.118], [3.034, 4.897, -7.413], [-3.034, 4.898, -7.383], [0.011, 4.898, -7.375], [-1.53, 9.082, -7.135], [1.513, 9.092, -7.128], [0.01, 2.957, -7.097], [-0.007, 8.078, -6.83], [3.037, 8.082, -6.829], [-3.037, 8.056, -6.808], [-1.514, 5.247, -6.236], [-0.01, 11.36, -6.261], [1.531, 5.251, -6.247], [3.037, 7.628, -5.051], [-0.0, 7.638, -5.047], [-3.038, 7.62, -5.032], [-1.519, 4.751, -4.484], [0.0, 10.878, -4.484], [1.519, 4.751, -4.484], [-1.519, 9.885, -4.196], [0.0, 3.757, -4.196], [1.519, 9.885, -4.196], [-1.519, 7.976, -3.866], [0.0, 1.848, -3.866], [1.519, 7.976, -3.866], [-1.519, 6.085, -3.178], [0.0, 12.213, -3.178], [1.519, 6.085, -3.178], [3.038, 8.141, -2.462], [0.0, 8.141, -2.462], [-3.038, 8.141, -2.462], [3.038, 6.251, -1.775], [0.0, 6.251, -1.775], [-3.038, 6.251, -1.775], [3.038, 4.341, -1.445], [0.0, 4.341, -1.445], [-3.038, 4.341, -1.445], [-1.519, 3.348, -1.156], [0.0, 9.476, -1.156], [1.519, 3.348, -1.156], [-1.519, 6.604, -0.616], [0.0, 0.476, -0.616], [1.519, 6.604, -0.616], [-1.519, 2.88, 0.616], [0.0, 9.008, 0.616], [1.519, 2.88, 0.616], [-1.519, 6.136, 1.156], [0.0, 0.008, 1.156], [1.519, 6.136, 1.156], [3.038, 5.143, 1.445], [0.0, 5.143, 1.445], [-3.038, 5.143, 1.445], [-1.519, 9.361, 1.775], [0.0, 3.233, 1.775], [1.519, 9.361, 1.775], [-1.519, 7.471, 2.462], [0.0, 1.343, 2.462], [1.519, 7.471, 2.462], [-1.519, 3.399, 3.178], [0.0, 9.527, 3.178], [1.519, 3.399, 3.178], [3.038, 7.636, 3.866], [0.0, 7.636, 3.866], [-3.038, 7.636, 3.866], [3.038, 5.727, 4.196], [0.0, 5.727, 4.196], [-3.038, 5.727, 4.196], [-1.519, 4.734, 4.484], [0.0, 10.861, 4.484], [1.519, 4.734, 4.484], [-1.532, 7.964, 5.027], [0.012, 1.818, 5.031], [1.519, 8.001, 5.015], [-1.532, 4.298, 6.27], [0.004, 10.461, 6.264], [1.529, 4.212, 6.209], [1.501, 7.499, 6.786], [0.016, 1.341, 6.815], [-1.536, 7.529, 6.825], [-0.027, 6.495, 7.013], [3.027, 6.526, 7.079], [-3.02, 6.518, 7.308], [-3.037, 4.556, 7.426], [0.065, 4.578, 7.376], [2.968, 4.612, 7.437], [-0.066, 2.751, 7.974], [-1.503, 8.909, 8.033], [1.419, 8.81, 8.113], [1.458, 4.987, 8.722], [-0.102, 10.908, 8.856], [-1.657, 4.604, 9.0], [-0.089, 8.978, 9.269], [-0.966, 2.857, 9.57], [-0.368, 7.135, 9.672], [1.306, 6.334, 9.9], [2.958, 7.233, 9.947], [-1.764, 6.028, 10.125], [4.148, 5.848, 10.313], [-3.387, 6.738, 10.65], [0.136, 3.29, 10.954], [0.592, 9.407, 11.053], [3.278, 4.891, 11.664], [1.058, 6.484, 11.719], [1.17, 2.123, 11.783], [-1.404, 5.432, 11.874], [-1.433, 8.111, 12.074], [-0.394, 9.685, 12.629], [-0.333, 6.464, 12.89], [0.711, 1.86, 13.561], [0.638, 10.759, 13.635], [0.453, 8.142, 13.677], [0.535, 5.237, 13.86], [-1.768, 9.629, 14.172], [-1.773, 6.436, 14.266], [2.713, 6.627, 14.335], [-1.608, 3.403, 14.08], [-2.707, 8.019, 14.988], [-2.643, 4.791, 15.016], [1.958, 8.194, 15.008], [1.911, 5.047, 15.085], [-3.544, 6.465, 15.891], [1.026, 3.44, 15.93], [0.926, 9.513, 16.031], [1.024, 6.606, 15.988], [-1.271, 4.944, 16.434], [-1.358, 8.04, 16.438], [3.286, 5.016, 16.443], [-1.222, 1.962, 16.429], [-0.407, 6.524, 17.305], [-0.454, 9.576, 17.354], [4.197, 6.521, 17.313], [-0.359, 3.458, 17.337], [0.491, 11.127, 18.228], [0.532, 1.922, 18.22], [0.52, 4.993, 18.22], [0.436, 8.047, 18.226], [-1.766, 6.51, 18.7], [-1.786, 9.61, 18.727], [2.776, 6.524, 18.66], [-1.786, 3.445, 18.673], [-2.66, 4.981, 19.586], [-2.648, 8.056, 19.599], [1.891, 5.009, 19.613], [1.828, 8.037, 19.529], [-3.51, 6.551, 20.495], [1.018, 3.448, 20.492], [0.95, 6.513, 20.493], [0.981, 9.583, 20.439], [-1.287, 4.945, 21.003], [-1.245, 8.056, 20.976], [3.327, 5.063, 20.988], [-1.389, 1.913, 20.866], [-0.415, 6.509, 21.886], [-0.33, 9.617, 21.831], [4.189, 6.646, 21.871], [-0.432, 3.338, 21.847]]}}], "notes_on_the_results": {"notes": ["the search could add or remove atoms at the chemical potentials given, as if from a reservoir, and the interface energy includes what that gained; had the two crystals been their only source, with pure elements left over, the same cells would give 1.89 J/m², or less if those elements reacted in turn", "the valence edge is the highest level on the k-mesh, without spin–orbit coupling, so the gap and the hole barrier may be a little over this method's converged values"]}, "run_times": ["structure search with the learned potential PET-MAD, 2 runs (187 to 200 atoms): 897 to 923 s each on 16 vCPUs (AMD EPYC, Intel Xeon).", "r²SCAN relaxation (200 atoms): 1,452 s on 16 vCPUs (Intel Xeon).", "r²SCAN single point (200 atoms): 1,522 s on 16 vCPUs (Intel Xeon)."]}